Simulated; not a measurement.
{"molecule": "SnF4(thf)", "what": "The cross section and rate for the ionisation of tetrafluoro(tetrahydrofuran)tin by electrons, with its polarisability, in the gas", "formula": "C4H8F4OSn", "ligands": {"thf": "tetrahydrofuran"}, "about": "Each species is calculated as one molecule in vacuum, in its lowest form found. Molecules are chosen to fill series, and some have never been made.", "series": ["The ions of MF4(thf), in the gas", "The ions of SnF4L (L neutral), in the gas"], "method": {"structure": "The lowest form found of the neutral, a singlet, from starts that the learned potential OrbMol-v2 proposed. It was relaxed in ωB97X-D3(BJ), in PySCF.", "cross_section": "The binary-encounter-Bethe (BEB) model of Kim and Rudd (Phys. Rev. A 50, 3954), a formula with no fitted constant, on the binding and kinetic energies of Hartree–Fock orbitals from PySCF 2.15.1. Those are in def2-TZVP. The level with the largest share (96%) of the orbital that ωB97X-D3(BJ)'s ion lacks is moved to ωB97M-V's vertical ionisation energy, as is any that lies above that, and the others keep Hartree–Fock's energies, which are often too deep. The rates depend strongly on those levels, so they're rougher than the peak. It's the total over all the ions that a collision gives, but leaves out excitation followed by autoionisation. Orbitals of like energies are listed together. Atoms beyond Ne have that basis uncontracted, and SBKJC core potentials, after Huo and Kim (Chem. Phys. Lett. 319, 576). Ionisation from those cores is left out.", "on_G₀W₀'s_levels": "The same sum, on ωB97X-D3(BJ)'s orbitals in that basis, with their binding energies from PySCF's G₀W₀ (density-fitted, by analytic continuation), and with no level moved. Each estimates a band of the photoelectron spectrum, without spin–orbit coupling, though beyond about 20 eV a real band often breaks up into satellites. Levels that DFT puts deeper than 40 eV only keep DFT's energies, and are marked so. A level's make-up is Löwdin's, in the free atoms' orbitals.", "dipole_and_polarisability": "ωB97M-V without its VV10 term, in PySCF, with all electrons in x2c-TZVPPall and diffuse functions. The polarisability is the electronic part alone, from the dipole in small static fields."}, "checks_against_measurements": ["On 13 measured peak cross sections of main-group molecules (etchants, CO2 and halides of Si, Ga, Ge and Sn), BEB on Hartree–Fock's levels is off by a mean of 1.54 Å² (20.6%), and it misses the limits that were set beforehand (20% in values, 50% in their differences, and 85% of those with the right sign). Its mean signed error is -9.8%, and its largest is 3.71 Å². Its differences between related molecules are 38% off, and 10 of the 11 that are clearly not zero have the right sign. On those 13, BEB on G₀W₀'s levels is off by 22.7%, and misses the limits too. On 7 more (alcohols, oxides of nitrogen and C2H2), which are too few to judge, the two are off by 12.5% and 20.6%, or 16.1% and 19.5% with a rough value for SiMe4.", "The rates, and the cross sections away from the peak, aren't checked.", "On 240 measured photoelectron bands up to 20 eV, of 50 small closed-shell molecules with no metal (matched in order), G₀W₀ is off by a mean of 0.24 eV (1.6%) and at most 1.0 eV, which passes the limit of 3% that was set beforehand. On 58 measured first bands of closed shells, many with heavy atoms, G₀W₀ is off by a mean of 0.15 eV (1.3%) and at most 0.5 eV, which passes the limit of 3% that was set beforehand. Radicals' aren't checked.", "On 16 measured polarisabilities (of hydrides, halides, three metallocenes and OsO4), ωB97M-V is off by a mean of 0.31 Å³ (3.6%), which passes the limit of 6% that was set beforehand, as do its trends. It had no case like this one, so this counts as unchecked."], "vertical_ionisation_energy_eV": {"ωB97M-V": 11.49, "PBE0-D3(BJ)": 11.26, "r²SCAN-D4": 10.9, "B2GP-PLYP-D3(BJ)": 11.63}, "Hartree–Fock_orbitals_[binding_eV,kinetic_eV,electrons]": [[13.4, 49.8, 2, "moved to the ionisation energy"], [14.0, 30.8, 2], [14.4, 37.7, 2], [14.7, 36.8, 2], [15.3, 55.7, 2], [16.2, 83.5, 6], [16.6, 51.1, 2], [16.9, 79.7, 8], [17.0, 68.7, 2], [17.4, 53.0, 4], [18.0, 62.3, 4], [18.1, 67.3, 2], [19.6, 54.6, 2], [20.1, 34.3, 2], [21.1, 45.5, 2], [23.4, 39.5, 4], [28.4, 40.1, 2], [30.2, 40.2, 2], [39.4, 68.0, 2], [41.5, 105.0, 6], [42.2, 100.2, 2], [307.4, 436.0, 8], [561.8, 794.4, 2], [714.6, 1013.4, 8]], "BEB_cross_section_Å²": {"12 eV": 0.0359, "15 eV": 0.359, "20 eV": 2.58, "30 eV": 7.91, "50 eV": 13.5, "70 eV": 15.6, "100 eV": 16.3, "200 eV": 14.2, "500 eV": 9.02, "1000 eV": 5.64}, "its_peak": {"eV": 98, "Å²": 16.3}, "BEB_rate_coefficient_for_Maxwellian_electrons_m³_per_s": {"kT = 2 eV": {"value": 7.1e-17, "with_the_methods'_highest_and_lowest_ionisation_energies": [6.8e-17, 8.6e-17]}, "kT = 3 eV": {"value": 9.6e-16, "with_the_methods'_highest_and_lowest_ionisation_energies": [9.4e-16, 1.1e-15]}, "kT = 5 eV": {"value": 9.9e-15, "with_the_methods'_highest_and_lowest_ionisation_energies": [9.8e-15, 1e-14]}, "kT = 10 eV": {"value": 7.5e-14, "with_the_methods'_highest_and_lowest_ionisation_energies": [7.4e-14, 7.6e-14]}}, "on_G₀W₀'s_levels": {"G₀W₀_levels_[binding_eV,kinetic_eV,electrons,make-up]": [[12.0, 55.6, 2, "54% O 2p, 23% H 1s"], [13.4, 32.9, 2, "51% C 2p, 44% H 1s"], [13.7, 63.7, 2, "49% F 2p, 38% C 2p"], [13.9, 52.6, 2, "48% C 2p, 34% F 2p"], [13.9, 75.7, 6, "70% F 2p"], [14.3, 72.5, 2, "72% F 2p, 20% C 2p"], [14.7, 81.7, 8, "95% F 2p"], [14.8, 70.5, 2, "76% F 2p"], [15.4, 56.0, 2, "44% F 2p, 28% C 2p"], [15.9, 57.9, 4, "50% F 2p, 22% C 2p"], [15.9, 70.5, 2, "80% F 2p"], [16.4, 33.2, 2, "57% C 2p, 26% H 1s"], [16.5, 44.9, 2, "38% C 2p, 31% O 2p"], [17.8, 53.5, 2, "49% F 2p"], [18.4, 31.4, 2, "55% C 2p, 20% O 2p"], [19.2, 41.7, 2, "27% O 2p, 24% C 2p"], [21.1, 39.1, 2, "31% C 2p, 28% C 2s"], [21.2, 42.3, 2, "33% C 2s, 26% H 1s"], [25.2, 41.6, 2, "52% C 2s, 20% H 1s"], [26.3, 41.8, 2, "54% C 2s"], [33.8, 77.0, 2, "47% O 2s, 22% F 2s"], [34.9, 98.6, 2, "75% F 2s"], [35.8, 103.1, 6, "88% F 2s"], [281.3, 435.5, 8, "99% C 1s", "DFT's"], [525.3, 793.8, 2, "100% O 1s", "DFT's"], [672.8, 1012.9, 8, "100% F 1s", "DFT's"]], "BEB_cross_section_Å²": {"15 eV": 0.564, "20 eV": 3.92, "30 eV": 10.1, "50 eV": 16.3, "70 eV": 18.4, "100 eV": 18.9, "200 eV": 16.3, "500 eV": 10.2, "1000 eV": 6.37}, "its_peak": {"eV": 94, "Å²": 19.0}, "BEB_rate_coefficient_for_Maxwellian_electrons_m³_per_s": {"kT = 2 eV": 1e-16, "kT = 3 eV": 1.4e-15, "kT = 5 eV": 1.4e-14, "kT = 10 eV": 9.6e-14}, "agreement": "Its first level, at 12.02 eV, is 5% above ωB97M-V's vertical ionisation energy. Its peak is 16% above that on Hartree–Fock's levels, and its rate at kT = 3 eV is 46% above theirs."}, "in_ωB97M-V": {"dipole_moment_D": 7.45, "mean_polarisability_Å³": 12.4}, "atoms_in_ωB97X-D3(BJ)_Å": "Sn 0.000 0.000 0.000; F 0.070 1.146 1.524; F 0.845 -1.694 0.188; F -1.794 -0.601 0.169; F -0.182 0.883 -1.675; C 4.208 1.156 0.601; C 3.459 2.471 0.369; C 2.327 2.056 -0.561; O 2.076 0.651 -0.237; C 3.071 0.154 0.709; H 4.832 1.166 1.505; H 4.851 0.914 -0.260; H 3.049 2.850 1.318; H 4.086 3.257 -0.075; H 1.398 2.620 -0.409; H 2.602 2.091 -1.625; H 2.619 0.150 1.713; H 3.316 -0.872 0.410", "run_times": ["ωB97X-D3(BJ) relaxations of a neutral species, with its vibrations, and its single points in four functionals and with spin–orbit coupling, and its ions at that structure, its Hartree–Fock orbitals and its dipole in small fields, in PySCF (18 atoms): 1,045 s on 8 vCPUs (AMD EPYC).", "ωB97X-D3(BJ) single points of a neutral and its cation, with the neutral's Hartree–Fock orbitals and G0W0 levels, in PySCF (18 atoms): 249 s on 8 vCPUs (AMD EPYC)."]}